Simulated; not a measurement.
{"formula": "Hf6IrSn2", "space_group": "P-62m", "property": "electric field gradients and quadrupole couplings", "method": {"name": "r²SCAN", "program": "dft", "known_error": "These runs use's own PAW data, which differ from the ground state's."}, "notes": ["The gradients are for atoms at rest. Vzz is the tensor's principal value of largest size. A coupling is the size of eQVzz/h, for the isotope's tabulated quadrupole moment Q (Stone, IAEA, INDC(NDS)-0833, 2021). A site's number counts its element's sites in the structure's order.", "Spin–orbit coupling is left out, which can move the gradients at and beside Hf, Ir and Sn. In our tests it moved some heavy elements' by next to nothing, and Bi's in Bi₂Se₃ by over half."], "caution": "Some of these results are doubtful; see the notes after them.", "values": {"sites": {"Hf1": {"Vzz_1e21_V_per_m2": 17.6, "asymmetry": 0.24, "isotope": "177Hf", "quadrupole_coupling_size_MHz": 1435, "highest_NQR_line_MHz": 306}, "Hf2": {"Vzz_1e21_V_per_m2": -14.6, "asymmetry": 0.67, "isotope": "177Hf", "quadrupole_coupling_size_MHz": 1189, "highest_NQR_line_MHz": 243}, "Ir": {"Vzz_1e21_V_per_m2": 46.6, "asymmetry": 0.0, "Vzz_axis": "along c", "isotope": "191Ir", "quadrupole_coupling_size_MHz": 919, "highest_NQR_line_MHz": 459}, "Sn": {"Vzz_1e21_V_per_m2": 16.5, "asymmetry": 0.0}}}, "structure": {"cell": {"a": 7.985, "c": 3.453}, "sites": [["Hf", "3f", 0.3942, 0, 0], ["Hf", "3g", 0.7474, 0, 0.5], ["Ir", "1a", 0, 0, 0], ["Sn", "2d", "1/3", "2/3", 0.5]], "relaxed_in": "r²SCAN", "starting_structure": "a calculated one from the Alexandria database"}, "ground_state": {"method": "r²SCAN", "program": "dft", "energy_above_hull_meV_per_atom": 0, "magnetic_order": "none"}, "notes_on_the_results": {"notes": ["By Löwdin's projections in the DFT code, Ir's d orbitals hold 7.89 electrons, and dxy + dx²−y² − (dxz + dyz)/2 − dz² is 0.00, with z along the axis of Vzz. These counts move charge from anions to cations, so they compare only between sites with like neighbours, and to about 0.03 electron. A positive imbalance makes Vzz more positive, but uneven p orbitals, which aren't counted, often outweigh it.", "The gradient at Ir is less sure than the known error says.", "At Hf1, Hf2 and Sn, a coarser mesh of k-points may change the gradient by up to a quarter, or by 0.04 × 10²¹ V/m² where it is small."]}, "run_times": {"this_property": ["r²SCAN single point with electric field gradients (9 atoms, 2,904 k-points): 10 min on 4 vCPUs (Intel Xeon).", "r²SCAN single point with electric field gradients on a coarser k-mesh as a check (9 atoms, 1,152 k-points): 50 s on 4 vCPUs (Intel Xeon).", "r²SCAN single point (9 atoms, 686 k-points): 57 s on 4 vCPUs (AMD EPYC).", "Together these used 48 vCPU-minutes."]}}